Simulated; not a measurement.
{"formula": "Mo2O3(PO4)2", "space_group": "P2_1/m", "property": "band gap", "method": {"name": "HSE06, without phonons or spin–orbit coupling, but for the values that name the coupling", "program": "dft", "known_error": "In our tests on 25 oxides of early transition metals to which it gave 2 to 4 eV, HSE06 missed the measured gap, mostly an edge of absorption, by 0.4 eV on average, and was usually too wide."}, "notes": ["HSE06's band edges were sought on its k-mesh, at points where the ground state's bands lie at or near their edges, and where its own levels pointed to a narrower gap. So a place that symmetry doesn't fix is usually taken from those bands, and is only rough.", "Coordinates of k are in the reciprocal axes of the conventional cell."], "caution": "The crystal's structure or ground state is in some doubt; see the notes after the results.", "values": {"band_gap_eV": 3.14, "gap_type": "indirect, but nearly direct", "valence_top_at": "zone-boundary point k = (0, 0, 0.5)", "conduction_bottom_at": "near k = (0, 0.22, 0.5)", "least_direct_gap_eV": 3.15, "least_direct_gap_at": "zone-boundary point k = (0, 0, 0.5)", "band_gap_with_spin_orbit_eV": 3.14}, "structure": {"cell": {"a": 7.539, "b": 6.349, "c": 9.037, "beta": 105.06}, "sites": [["Mo", "2e", 0.1036, 0.25, 0.214], ["Mo", "2e", 0.3256, 0.25, 0.6495], ["P", "2e", 0.5658, 0.25, 0.3822], ["P", "2e", 0.9913, 0.25, 0.8317], ["O", "2e", 0.1003, 0.25, 0.7046], ["O", "2e", 0.1277, 0.25, 0.9862], ["O", "2e", 0.145, 0.25, 0.4134], ["O", "2e", 0.3998, 0.25, 0.2492], ["O", "2e", 0.4697, 0.25, 0.8224], ["O", "2e", 0.5187, 0.25, 0.5393], ["O", "2e", 0.8733, 0.25, 0.1551], ["O", "4f", 0.1347, 0.5578, 0.1989], ["O", "4f", 0.3107, 0.5545, 0.6172]], "relaxed_in": "r²SCAN", "starting_structure": "a calculated one from the Materials Project"}, "ground_state": {"method": "r²SCAN", "program": "dft", "energy_above_hull_meV_per_atom": 7, "band_gap_eV": 2.08, "magnetic_order": "none"}, "notes_on_the_results": {"notes": ["At their nearest, the two edges' k-points lie 0.22 Å⁻¹ apart.", "Spin–orbit coupling doesn't change the gap in r²SCAN on this structure, and so is taken not to change HSE06's.", "The remaining notes are on the crystal's structure and ground state.", "The crystal's relaxation began in space group P-1 with 30 atoms in the primitive cell, and ended within 0.03 Å of the higher symmetry of space group P2_1/m.", "The crystal lies 7 meV per atom above another structure of this formula, one built by analogy with a form of W₂P₂O₁₁, in space group Pnma."]}, "run_times": {"this_property": ["HSE06 single point with band energies (30 atoms, 24 k-points, bands at 6 k-points): 71 s on 16 vCPUs (Intel Xeon).", "r²SCAN+SOC single point with band energies (30 atoms, 24 k-points, with a search for the band edges over many further k-points): 29 s on 16 vCPUs (Intel Xeon).", "Together these used 27 vCPU-minutes.", "Of these, the runs added for a study of the band edges with spin–orbit coupling (methods run: r²SCAN+SOC) used 7.7 vCPU-minutes.", "A calculation may also rest on runs that weren't added for it."]}}